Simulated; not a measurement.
{"formula": "K2TlSnBr6", "space_group": "P2_1/c", "property": "orbital make-up of the electronic states", "method": {"name": "r²SCAN+rVV10, with Löwdin's projections of the states", "program": "our DFT code", "known_error": "In our tests on 61 crystals, our DFT code and VASP agreed within 0.05 eV on a centre and 1 point on a share nine times in ten, but another choice of orbitals often changes a share by 10 to 60% of itself, and typically moves a centre by 0.1 eV, or by 0.3 for an early metal's d and 0.7 for a metal's p."}, "notes": ["Our DFT code projects the states on free atoms' orbitals, made orthogonal by Löwdin's method, and our own script averages over energy, so counts and shares are approximate.", "A shell's centre is the mean energy of the middle 80% of its filled states, over all its element's atoms, and its marks are the means around their 10% and 90% points. Its count includes its share of the bonds, so a formally empty shell has one too.", "Energies are from the Fermi level, and states are counted down to −17 eV. A shell may have gaps between its marks, so its centre is a mean and needn't be a level. Weight in a distant band can pull a mark far out, and the centre too.", "Densities of states are of both spins, and are converged to about 5%, except beside narrow peaks and in dips. Those at the Fermi level are averaged over about 0.1 eV, so beside a steep edge they take in its tail.", "The empty d shell of K isn't projected on, though those of Ca, Sr and Ba are. So the other atoms' figures take in part of that weight, and can read up to about a fifth higher than they would beside one of those three.", "The rest of the states lies in shells that aren't named, such as most elements' outer s, or in no orbital, as between the atoms. Most metals' empty p shells aren't projected on, so their neighbours' counts and shares take in part of that weight.", "These states are calculated without spin–orbit coupling, which would split Br 4p, Sn 5p and Tl 6p.", "The remaining notes are on the crystal's structure and ground state.", "Without a U, r²SCAN+rVV10 can turn an insulating oxide or halide with moments into a metal.", "r²SCAN+rVV10 can give a metal moments that are too large, or that the real one lacks, and can choose the wrong order."], "values": {"filled_shells": {"K 3p": {"electrons_per_atom": 6.0, "centre_eV": -13.61, "lower_mark_eV": -13.6, "upper_mark_eV": -13.5}, "Tl 6s": {"electrons_per_atom": 1.9, "centre_eV": -4.53, "lower_mark_eV": -6.0, "upper_mark_eV": -1.4}, "Tl 6p": {"electrons_per_atom": 0.9, "centre_eV": null, "lower_mark_eV": null, "upper_mark_eV": -2.1}, "Sn 5s": {"electrons_per_atom": 1.6, "centre_eV": -6.39, "lower_mark_eV": -10.5, "upper_mark_eV": -0.2}, "Sn 5p": {"electrons_per_atom": 1.7, "centre_eV": null, "lower_mark_eV": null, "upper_mark_eV": -3.7}, "Br 4p": {"electrons_per_atom": 5.5, "centre_eV": -2.83, "lower_mark_eV": -4.5, "upper_mark_eV": -2.0}}, "states_at_the_fermi_level_per_eV_per_atom": 0.17, "mean_states_per_eV_per_atom_in_ranges_from_the_fermi_level": {"−1.5 to 0 eV": 0.19, "−0.3 to 0 eV": 0.3, "0 to 0.3 eV": 0.27, "0 to 1.5 eV": 0.065}, "shares_at_the_fermi_level_percent": {"Br 4p": 57, "Sn 5s": 33, "Tl 6p": 4, "Tl 6s": 2, "the rest": 4}, "states_at_the_fermi_level_per_eV_per_atom_of_its_element": {"Tl 6s": 0.034, "Tl 6p": 0.067, "Sn 5s": 0.56, "Sn 5p": 0.005, "Br 4p": 0.16}}, "structure": {"cell": {"a": 7.466, "b": 8.349, "c": 13.527, "beta": 125.52}, "sites": [["K", "4e", 0.2918, 0.0978, 0.7486], ["Tl", "2a", 0, 0, 0], ["Sn", "2d", 0.5, 0, 0.5], ["Br", "4e", 0.1279, 0.0477, 0.2657], ["Br", "4e", 0.2505, 0.6681, 0.0574], ["Br", "4e", 0.4134, 0.2102, 0.0685]], "relaxed_in": "r²SCAN+rVV10", "starting_structure": "a calculated one from the Alexandria database"}, "ground_state": {"method": "r²SCAN+rVV10", "program": "our DFT code", "energy_above_hull_meV_per_atom": 57, "magnetic_order": "antiferromagnetic"}, "notes_on_the_results": {"notes": ["Part of Tl 6p lies far down, among the s bands, which pull its lower mark down to −15.2 eV, and can pull its centre too, which comes out at −5.50 eV, so neither is given as a value.", "Part of Sn 5p lies far down, among the s bands, which pull its lower mark down to −15.2 eV, and can pull its centre too, which comes out at −6.02 eV, so neither is given as a value.", "Within 1.5 eV of the Fermi level the density of states, per eV and atom and averaged over about 0.1 eV, is highest (0.78) at −1.40 eV. It stays above half of that from −1.53 to −1.27 eV, which reaches beyond those 1.5 eV. Within 1.5 eV of the Fermi level it is lowest (0.000) at the upper end of that range."]}, "run_times": {"this_property": ["Our DFT code, r²SCAN+rVV10 single point with density of states (40 atoms, 45 k-points, 288-point k-mesh for the density of states, spin-polarised): 3.6 min on 16 vCPUs (AMD EPYC)."]}}